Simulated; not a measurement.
{"formula": "Y6RhSe3S2", "space_group": "C2/m", "property": "Bader charges", "method": {"name": "r²SCAN, with Bader's analysis of the density", "program": "our DFT code", "known_error": "In our tests on over 100 crystals, our DFT code's and VASP's mean charges of an element differed by 0.01 e in the median, and by about 0.3 e at most, in perchlorates, where our DFT code's match a calculation with all the electrons."}, "notes": ["Sites are numbered by element in the order of the structure's list, and are given only where an element's atoms differ by 0.05 e or more.", "A Bader charge is not an oxidation state: in a salt it's usually smaller, and in an alloy it also counts how the atoms share the space.", "Our own script averages the atoms' charges, and gives any maximum of the density on a bond between two like atoms of a non-metal or metalloid to those atoms.", "Electrons between the atoms, as in an electride, count as an atom's unless the density has a maximum there."], "structure": {"cell": {"a": 17.734, "b": 3.965, "c": 8.14, "beta": 103.81}, "sites": [["Y", "4i", 0.162, 0, 0.092], ["Y", "4i", 0.1698, 0, 0.5712], ["Y", "4i", 0.4974, 0, 0.7696], ["Rh", "2a", 0, 0, 0], ["Se", "2c", 0, 0, 0.5], ["Se", "4i", 0.3299, 0, 0.1701], ["S", "4i", 0.3308, 0, 0.6631]], "relaxed_in": "r²SCAN", "starting_structure": "a calculated one from the Alexandria database"}, "values": {"mean_charges_e": {"Y": 1.73, "Rh": -2.36, "Se": -1.54, "S": -1.7}, "charges_of_unlike_sites_e": {"Y1": 1.74, "Y2": 1.76, "Y3": 1.69}, "mean_basin_volumes_Å3": {"Y": 15.7, "Rh": 32.8, "Se": 31.8, "S": 27.6}}, "ground_state": {"method": "r²SCAN", "program": "our DFT code", "energy_above_hull_meV_per_atom": 9, "magnetic_order": "none"}, "run_times": {"this_property": ["Our DFT code, r²SCAN single point with Bader charges (12 atoms, 405 k-points): 23 s on 16 vCPUs (AMD EPYC)."]}}